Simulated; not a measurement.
{"formula": "Mg2HfIn4", "space_group": "Cmmm", "property": "electric field gradients and quadrupole couplings", "method": {"name": "r²SCAN", "program": "dft", "known_error": "In our tests on 74 crystals, 83 quadrupole couplings of various elements lay typically 10% from the measured ones, and within 25% four times in five, though small ones can be far off."}, "notes": ["The gradients are for atoms at rest. Vzz is the tensor's principal value of largest size. A coupling is the size of eQVzz/h, for the isotope's tabulated quadrupole moment Q (Stone, IAEA, INDC(NDS)-0833, 2021). A site's number counts its element's sites in the structure's order.", "Spin–orbit coupling is left out, which can move the gradients at and beside Hf and In. In our tests it moved some heavy elements' by next to nothing, and Bi's in Bi₂Se₃ by over half."], "caution": "Some of these results are doubtful; see the notes after them.", "structure": {"cell": {"a": 8.341, "b": 8.963, "c": 4.495}, "sites": [["Mg", "4g", 0.2091, 0, 0], ["Hf", "2c", 0.5, 0, 0.5], ["In", "4f", 0.25, 0.25, 0.5], ["In", "4i", 0, 0.2755, 0]], "relaxed_in": "r²SCAN", "starting_structure": "a calculated one from the Alexandria database"}, "values": {"sites": {"Mg": {"Vzz_1e21_V_per_m2": 0.25, "asymmetry": 0.85, "isotope": "25Mg", "quadrupole_coupling_size_MHz": 1.21, "highest_NQR_line_MHz": 0.328}, "Hf": {"Vzz_1e21_V_per_m2": 9.79, "asymmetry": 0.67, "isotope": "177Hf", "quadrupole_coupling_size_MHz": 797, "highest_NQR_line_MHz": 163}, "In1": {"Vzz_1e21_V_per_m2": -21.1, "asymmetry": 0.68, "Vzz_axis": "towards a neighbouring Hf", "isotope": "115In", "quadrupole_coupling_size_MHz": 394, "highest_NQR_line_MHz": 63.2}, "In2": {"Vzz_1e21_V_per_m2": 13.2, "asymmetry": 0.56, "Vzz_axis": "along a", "isotope": "115In", "quadrupole_coupling_size_MHz": 246, "highest_NQR_line_MHz": 39.9}}}, "ground_state": {"method": "r²SCAN", "program": "dft", "energy_above_hull_meV_per_atom": 53, "magnetic_order": "none"}, "notes_on_the_results": {"notes": ["By Löwdin's projections, In1's p orbital along the axis of Vzz holds 1.02 electrons, and the two across it 0.70 each on average; In2's p orbital along the axis of Vzz holds 0.72 electrons, and the two across it 0.92 each on average. These counts move charge from anions to cations, so they compare only between sites with like neighbours, and to about 0.03 electron. In our tests such counts followed large changes of a gradient, but not always those of about 10%.", "At Mg and Hf, a coarser mesh of k-points may change the gradient by up to a quarter, or by 0.04 × 10²¹ V/m² where it is small.", "Where the asymmetry is near 1, Vzz's sign and axis say little."]}, "run_times": {"this_property": ["r²SCAN single point with electric field gradients, 2 runs (7 atoms): 9 s (1,134 k-points) and 11 s (2,420 k-points) on 16 vCPUs (AMD EPYC).", "r²SCAN single point (7 atoms, 512 k-points): 44 s on 4 vCPUs (Intel Xeon).", "Together these used 8.3 vCPU-minutes."]}}